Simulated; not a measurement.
{"formula": "BaAg2GeTeSe3", "space_group": "P1", "property": "band gap under pressure", "method": {"name": "r²SCAN+rVV10, from cells of slightly less and more volume with the shape and atoms relaxed, at 0 K", "program": "dft", "known_error": "In our tests of r²SCAN on nine mostly stiff crystals without moments, the gap's dE/d ln V was on average 1.0 eV from the measured one and its dE/dP 7 meV per GPa, though a soft crystal's error per GPa can be many times that."}, "notes": ["The slopes leave out spin–orbit coupling, which can change them.", "The remaining notes are on the crystal's structure and ground state.", "r²SCAN+rVV10 puts Cu's and Ag's filled d levels too high, so such a compound's gap is typically 0.6 to 1.1 eV too narrow, and can close."], "structure": {"cell": {"a": 6.522, "b": 6.582, "c": 6.675, "alpha": 112.35, "beta": 114.11, "gamma": 100.65}, "sites": [["Ag", "1a", 0, 0, 0], ["Ag", "1a", 0.379, 0.3477, 0.0063], ["Ba", "1a", 0.2007, 0.6664, 0.531], ["Ge", "1a", 0.6655, 0.1412, 0.4871], ["Te", "1a", 0.0247, 0.5168, 0.9044], ["Se", "1a", 0.3093, 0.1692, 0.486], ["Se", "1a", 0.6575, 0.1313, 0.1251], ["Se", "1a", 0.7137, 0.8003, 0.5051]], "relaxed_in": "r²SCAN+rVV10", "starting_structure": "a calculated one from the Open Quantum Materials Database"}, "values": {"gap_slope_with_pressure_meV_per_GPa": -75.4, "gap_slope_with_log_volume_eV": 2.37, "least_direct_gap_slope_with_log_volume_eV": 2.37, "hydrostatic_bulk_modulus_GPa": 31.5}, "ground_state": {"method": "r²SCAN+rVV10", "program": "dft", "energy_above_hull_meV_per_atom": 25, "band_gap_eV": 0.17, "band_gap_with_spin_orbit_eV": 0.19, "magnetic_order": "none"}, "notes_on_the_results": {"notes": ["With 1% less and more volume (steps of 0.01 in ln V), and the shape and atoms relaxed, the pressure changes by +0.33 and −0.30 GPa, which is a bulk modulus of 31.5 GPa. Each 1% of volume changes a by 0.43%, b by 0.30% and c by 0.36%, and the angles too.", "The r²SCAN+rVV10 gap changes by −23 meV when squeezed and by +25 meV when stretched, so dE/d ln V is 2.37 eV and dE/dP is −75.4 meV per GPa.", "The gap stays direct, so the least direct gap has nearly the same slope."]}, "run_times": {"this_property": ["r²SCAN+rVV10 relaxation in a fixed cell, 9 runs (8 atoms, 180 k-points): from 28 s (1 step) to 67 s (6 steps) on 16 vCPUs (AMD EPYC), summing to 7.5 min.", "r²SCAN+rVV10 single point with band energies, 3 runs (8 atoms, 5×5×5 k-mesh): from 22 s (bands at 260 k-points) to 29 s (bands at 322 k-points) on 16 vCPUs (AMD EPYC), summing to 75 s.", "Together these used 2.3 vCPU-hours."]}}